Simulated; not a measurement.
{"formula": "CsGdS2", "space_group": "P6_3/mmc", "property": "lattice thermal conductivity", "of": {"temperature_K": 600}, "method": {"name": "the phonons' Boltzmann equation with three-phonon, four-phonon and isotope scattering but none by spins, and wave-like tunnelling between branches, on forces from r²SCAN+rVV10", "program": "The DFT code, phono3py 4.13 and FourPhonon 1.3, with our own scripts for the force constants", "known_error": "In our test of r²SCAN near 300 K on 44 crystals that are bonded in three dimensions, it lay typically 13% above single crystals' measured values and 50% above polycrystals', and one in ten was off by a factor of 2. None of those was a metal or a magnet, or held hydrogen."}, "notes": ["The conductivity is a mean over directions, for the perfect lattice as it is at 0 K, whether or not that survives to this temperature.", "The force constants were fitted to the forces in 40 randomly displaced supercells, with Born charges found by perturbation theory with PBEsol, on the crystal as relaxed in that.", "The strongest bonds set the cubic forces' share, which says little of a loosely held atom.", "The carriers' medians are weighted by the heat that each mode carries, and that of the free path needn't be the product of the other two. These medians follow whichever modes still carry the heat, so more scattering can raise them.", "Branches are counted from the lowest at each wavevector.", "The phonons' mesh has 1,445 wavevectors, and a listed mode's share of the heat is that of all its equivalent wavevectors together. The modes nearest Γ also stand for the longer waves that the mesh misses, so their shares, and those of the lowest frequencies, depend on the mesh. The four-phonon rates are sampled at random, so the lifetime and share of a mode that is scattered mostly that way can be far off.", "Tunnelling between branches is in the conductivity, and is left out of the shares of the heat and of the medians.", "The heat capacity and the diffusivity too are the vibrations' alone.", "Wavevectors q are in the reciprocal axes of the conventional cell.", "The remaining notes are on the crystal's structure and ground state.", "The gap in r²SCAN+rVV10 is typically 20 to 30% too narrow, by our tests.", "r²SCAN+rVV10 can choose the wrong magnetic order, or give one to a crystal that really has none."], "caution": "Some of these results are doubtful; see the notes after them.", "values": {"conductivity_W_per_m_K": 1.8, "conductivity_by_axis_W_per_m_K": {"a": 2.1, "b": 2.1, "c": 1.2}, "isotopically_pure_conductivity_W_per_m_K": 1.8, "conductivity_in_100_nm_grains_W_per_m_K": 1.4, "conductivity_by_axis_within_one_100_nm_grain_W_per_m_K": {"a": 1.7, "b": 1.7, "c": 0.9}, "frequency_below_which_heat_is_carried_in_100_nm_grains_cm-1": {"50%": 57, "90%": 111}, "percent_of_heat_by_the_lowest_three_branches_in_100_nm_grains": 40, "lattice_thermal_diffusivity_mm2_per_s": 1.3, "isochoric_heat_capacity_MJ_per_m3_K": 1.4, "heat_carriers": {"median_free_path_nm": 12, "median_speed_km_per_s": 2.0, "median_lifetime_ps": 6.2, "percent_of_heat_capacity_that_carries_half_the_heat": 2.5}, "frequency_below_which_heat_is_carried_cm-1": {"50%": 50, "90%": 106}, "percent_of_heat_by_frequency_cm-1": {"0 to 20": 11, "20 to 40": 28, "40 to 60": 23, "60 to 80": 12, "80 to 100": 13, "100 to 120": 6, "120 to 140": 2, "over 140": 4}, "percent_of_heat_by_branch": {"1": 12, "2": 18, "3": 19, "4": 6, "5": 7, "6": 3, "7 to 24": 35}, "modes_that_carry_the_most_heat": [{"branch": 3, "at": "q = (1/17, 0, 0)", "equivalent_wavevectors": 6, "frequency_cm-1": 22, "speed_km_per_s": 3.9, "lifetime_ps": 44, "percent_of_heat": 5.6}, {"branch": 2, "at": "q = (1/17, 0, 1/5)", "equivalent_wavevectors": 12, "frequency_cm-1": 16, "speed_km_per_s": 2.3, "lifetime_ps": 49, "percent_of_heat": 3.5}, {"branch": 3, "at": "q = (1/17, 0, 1/5)", "equivalent_wavevectors": 12, "frequency_cm-1": 27, "speed_km_per_s": 3.9, "lifetime_ps": 14, "percent_of_heat": 2.8}, {"branch": 2, "at": "q = (1/17, 0, 0)", "equivalent_wavevectors": 6, "frequency_cm-1": 13, "speed_km_per_s": 2.2, "lifetime_ps": 61, "percent_of_heat": 2.6}, {"branch": 3, "at": "q = (0, 0, 1/5)", "equivalent_wavevectors": 2, "frequency_cm-1": 17, "speed_km_per_s": 4.1, "lifetime_ps": 64, "percent_of_heat": 2.3}, {"branch": 1, "at": "q = (1/17, 0, 1/5)", "equivalent_wavevectors": 12, "frequency_cm-1": 16, "speed_km_per_s": 2.2, "lifetime_ps": 19, "percent_of_heat": 1.3}, {"branch": 5, "at": "q = (1/17, 0, 2/5)", "equivalent_wavevectors": 12, "frequency_cm-1": 39, "speed_km_per_s": 3.7, "lifetime_ps": 8.4, "percent_of_heat": 1.3}, {"branch": 2, "at": "q = (1/17, 0, 2/5)", "equivalent_wavevectors": 12, "frequency_cm-1": 23, "speed_km_per_s": 2.3, "lifetime_ps": 21, "percent_of_heat": 1.2}], "heat_capacity_weighted_anharmonic_linewidth_percent_of_frequency": 3.7, "cubic_forces_at_classical_thermal_displacements_percent_of_harmonic": 28, "four_phonon_percent_of_heat_carrying_phonons_scattering": 16, "tunnelling_percent_of_conductivity": 5}, "structure": {"cell": {"a": 4.104, "c": 16.028}, "sites": [["Cs", "2c", "1/3", "2/3", 0.25], ["Gd", "2a", 0, 0, 0], ["S", "4f", "1/3", "2/3", 0.5924]], "relaxed_in": "r²SCAN+rVV10", "starting_structure": "a measured one from the Crystallography Open Database"}, "ground_state": {"method": "r²SCAN+rVV10", "program": "dft", "energy_above_hull_meV_per_atom": 0, "magnetic_order": "antiferromagnetic"}, "notes_on_the_results": {"notes": ["The forces are those of the antiferromagnetic state that was calculated, at 0 K. Its spins then have less symmetry than the crystal, so the fit averages the force constants over their domains, and misses the harmonic forces by 0.8%. Heat that the spins carry is left out, and so is their scattering of phonons. That scattering would lower the lattice's part, above all where the spins are disordered. In our test at 300 K, MnF₂, MnO and MnTe, and NiO and Fe₂O₃ with a U, came out at 0.7 to 1.4 times their measured conductivities, but Cr₂O₃ at 3.4 times.", "The conductivity would be 25% higher without four-phonon scattering, and 5% lower in the relaxation-time approximation.", "Our own correction for the longest sound waves, which phono3py's mesh samples poorly, gives 8% of the conductivity.", "The grains' walls are taken to scatter every phonon. The conductivity in grains includes 0.10 W/(m K) of tunnelling, which was calculated again with the walls' scattering added to the modes' widths. The values by axis within one grain include tunnelling.", "Tunnelling isn't calculated again for the mean values without four-phonon scattering and with one isotope of each element, but is held at 0.10 W/(m K).", "By the fitted force constants, the lowest optical mode at Γ is 38 cm⁻¹, moving the atoms mostly perpendicular to c, with 78% of its kinetic energy on Gd and 22% on S; and the lowest mode of the waves that double the cell, at A, is 22 cm⁻¹, moving the atoms mostly perpendicular to c, with 49% of its kinetic energy on Gd, 33% on Cs and 18% on S. Under 40 cm⁻¹ the fit can be off by tens of cm⁻¹, and can hide a weak instability. A mode can be low because its atoms are heavy, so these shares needn't show which atom is held most loosely.", "A separate calculation of its harmonic spectrum, by frozen waves, found no imaginary mode at its own wavevectors."]}, "run_times": {"this_property": ["Drawing of randomly displaced supercells: 1 s on 4 vCPUs (AMD EPYC).", "r²SCAN+rVV10 single point, 44 runs (spin-polarised): from 12 s (48 atoms, 4 k-points) to 5.3 min (80 atoms, 12 k-points) on 16 vCPUs, summing to 35 min.", "PBEsol single point, 2 runs (16 atoms, spin-polarised): 17 s (24 k-points) and 33 s (100 k-points) on 4 vCPUs (Intel Xeon).", "PBEsol relaxation (16 atoms, 24 k-points, spin-polarised, 5 steps): 10 s on 16 vCPUs (Intel Xeon).", "PBEsol single point with band energies, 2 runs (16 atoms, 100 k-points, spin-polarised): 12 s (bands at 45 k-points) and 15 s (bands at 8 k-points) on 16 vCPUs.", "PBEsol DFPT permittivity and Born charges with their ground state (16 atoms, 36 k-points, further k-points of its own for the field's response, spin-polarised): 66 s on 16 vCPUs (AMD EPYC).", "phono3py and FourPhonon, phonon Boltzmann transport with three-phonon scattering and randomly sampled four-phonon processes, after a fit of force constants to given forces (8 atoms, 1,445 three-phonon q-points): 4.9 min on 16 vCPUs (AMD EPYC).", "Together these used 11 vCPU-hours."]}}